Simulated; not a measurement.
{"material": "amorphous SiO₂/largely crystalline HfO₂ with an oxide layer of 75% Rb and 25% Mg", "family": "dipole layers between amorphous silica and largely crystalline hafnia", "design": {"dopant": "Rb", "codopant": "Mg", "share": 25}, "added_cations_1e14_per_cm2": {"Mg": 1.81, "Rb": 5.44}, "method": "Learned potentials made this structure. NEP89 quenched the two films, and PET-MAD relaxed them, and then, with every mass set to 25 u, melted the middle of the stack at 5000 K, held it at 3200 K for 4.5 ps, cooled it to 1400 K in 9 ps and then to 100 K, and relaxed it. r²SCAN at 500 eV (PAW, Γ point, dipole correction) then relaxed it for up to 12 steps, towards 0.12 eV/Å. Atoms tagged 0 stayed where the potentials put them, and those tagged 2 moved as one body. The undoped stacks' and crystalline oxides' values were calculated beforehand in the DFT code, with the same PAW files. A threshold shift is the vacuum step of a blank, which is the same stack with a layer of HfO₂, less this stack's.", "check_against_measurements": "This method missed its check: for six elements, differences between mean shifts were 0.32 V off, where 0.25 was allowed and predicting no change gives 0.44. That supports a large change's direction, and not its size. The other quantities are unchecked. No measured shift was compared for Rb.", "limits": "There is no silicon channel, gate metal or fixed charge, and the layer was put at the interface by hand. The potentials have no explicit long-range electrostatics. PET-MAD's energies favour large dipoles more than r²SCAN's do, so it probably exaggerates differences between layers. The slab's free faces can set its gap. The melt's height is fixed by an assumed volume for each oxide, which the added thickness mostly repeats.", "note": "This is one small glass. Its step scatters from glass to glass by 0.6 to 1.2 V, depending on the layer, so only the mean of many is a prediction. A state's shares are as the DFT code divides it among the atoms, and another division would give other shares.", "zero_of_the_shifts": "The blank only adds HfO₂ to HfO₂, which should shift nothing, yet its vacuum step lies 0.26 ± 0.05 V from that of the stack with no layer, for an unknown cause. So the zero of these shifts is unsure by about that much, and those from the blank were mostly more negative than the measured ones.", "threshold_shift_of_all_cells_V": {"mean": -1.719, "standard_error": 0.12, "cells": 122, "mean_from_the_stack_with_no_layer": -1.463}, "r2SCAN": {"vacuum_step_hafnia_less_silica_eV": 0.106, "slab_gap_eV": 3.433, "highest_filled_state_shares": {"Si": 0.0, "O": 0.96, "Hf": 0.04, "Rb": 0.01, "Mg": 0.0}, "lowest_empty_state_shares": {"Si": 0.2, "O": 0.69, "Hf": 0.01, "Rb": 0.08, "Mg": 0.02}, "threshold_shift_V": -1.712, "largest_force_left_eV_per_angstrom": 0.119, "dopants": {"Mg": {"effective_coordination_number": 3.73, "oxygen_bond_angstrom": 1.962, "share_of_its_oxygens_on_Si": 0.75, "share_of_its_oxygens_on_Hf": 0.25}, "Rb": {"effective_coordination_number": 5.83, "oxygen_bond_angstrom": 2.938, "share_of_its_oxygens_on_Si": 0.54, "share_of_its_oxygens_on_Hf": 0.54}}, "Si_O_Si_bridges": 44, "oxygens_on_one_Si": 8, "O_O_bonds": 0}, "structure_from_the_learned_potentials": {"cell_angstrom": [10.5, 10.5, 29.0], "elements": "Si Si O O Si O O Si O Si Si Si O O O O Si Si O O O O Si O O O O O Si O Si O O O O O Si O Si O Si O O O O O O O O O Si O Si Si Si Si O Si O O O O O Si Si O O O O O O Si O Hf O Hf O O O O O O O O O Hf O Hf Hf O O O O O O Hf Hf O Hf Hf O O O O O O Hf Hf O Hf Hf Hf O O Hf O Hf O O Hf O Hf O O Hf Hf O Hf O O O O O O Hf O O O O Hf O Hf O O O O Rb Rb Rb Rb Mg Rb O O Mg O Rb", "tags": "0110000100011010001011010101101001010110101110000001011100011110110101012221211111212112122112121111211222211121222122222222121122211122112211111111111111111", "positions_angstrom": [[4.136, 7.156, 6.258], [7.618, 10.337, 11.905], [8.994, 1.875, 14.622], [8.192, 3.64, 8.576], [0.783, 10.255, 5.91], [3.46, 0.611, 8.942], [5.888, 6.121, 8.476], [4.574, 5.112, 12.689], [10.328, 5.417, 7.854], [1.398, 2.364, 6.403], [1.23, 7.497, 5.829], [7.486, 5.625, 11.92], [10.106, 7.459, 11.943], [1.045, 3.868, 5.979], [1.941, 4.126, 9.853], [9.166, 0.664, 8.775], [3.33, 0.616, 7.334], [4.938, 7.411, 8.873], [6.084, 5.784, 12.659], [4.761, 0.127, 6.795], [7.965, 1.444, 12.111], [8.739, 5.512, 12.996], [5.347, 4.935, 7.454], [3.269, 10.485, 11.411], [4.253, 4.158, 8.363], [6.185, 10.065, 11.372], [7.31, 9.97, 7.011], [4.198, 4.876, 11.075], [9.021, 7.907, 10.798], [4.71, 5.647, 6.138], [8.781, 3.846, 10.04], [0.608, 2.029, 7.784], [0.932, 1.259, 5.274], [1.174, 1.011, 10.142], [3.703, 7.352, 7.816], [7.573, 4.251, 11.031], [5.804, 9.42, 7.079], [3.575, 2.463, 10.544], [10.252, 6.164, 12.95], [8.168, 1.87, 6.629], [10.453, 1.562, 9.218], [9.794, 10.191, 6.506], [7.714, 10.119, 13.587], [8.748, 9.464, 11.113], [0.881, 5.168, 12.184], [0.265, 6.257, 5.385], [1.03, 7.616, 7.458], [5.348, 8.243, 6.011], [2.071, 10.156, 6.928], [5.714, 8.797, 8.583], [7.937, 3.423, 7.002], [9.799, 2.609, 10.28], [8.584, 0.428, 7.253], [2.797, 1.052, 10.357], [3.592, 3.952, 9.898], [0.933, 5.148, 10.564], [6.418, 3.913, 6.826], [10.377, 4.962, 6.292], [2.784, 7.264, 5.401], [4.411, 7.675, 10.335], [1.312, 6.553, 9.842], [9.838, 5.065, 10.23], [0.334, 6.491, 14.361], [0.256, 6.779, 8.623], [5.172, 2.831, 14.745], [7.723, 6.964, 11.022], [2.973, 2.084, 6.705], [9.577, 7.701, 9.28], [0.846, 8.879, 5.058], [2.595, 8.57, 14.806], [8.918, 4.305, 6.048], [7.81, 1.318, 13.779], [3.539, 0.28, 23.877], [10.159, 7.278, 22.414], [6.025, 2.028, 22.114], [8.469, 5.786, 19.709], [6.023, 5.527, 22.121], [7.48, 7.474, 19.545], [6.81, 2.408, 18.897], [4.457, 3.72, 20.184], [4.313, 5.31, 18.028], [3.767, 2.076, 15.113], [0.774, 9.026, 22.122], [7.184, 4.961, 18.507], [0.771, 5.528, 22.127], [0.869, 6.894, 18.556], [9.688, 1.992, 18.222], [2.246, 2.029, 23.506], [2.558, 2.19, 16.728], [8.788, 3.777, 23.882], [8.748, 2.033, 21.918], [5.766, 3.61, 16.03], [10.039, 0.279, 20.324], [3.501, 2.035, 21.922], [7.395, 0.132, 20.129], [10.159, 3.778, 22.411], [3.453, 1.764, 19.826], [9.826, 5.562, 18.111], [0.315, 3.727, 18.449], [8.386, 1.829, 19.827], [6.024, 9.027, 22.119], [2.398, 7.453, 19.694], [9.593, 3.781, 20.194], [3.5, 9.026, 21.925], [3.537, 3.777, 23.88], [8.746, 5.527, 21.926], [2.245, 5.526, 23.51], [3.763, 8.991, 19.764], [1.977, 6.884, 16.83], [8.534, 9.095, 19.808], [2.245, 9.026, 23.509], [0.453, 0.286, 18.522], [8.788, 0.28, 23.872], [8.786, 7.278, 23.884], [7.494, 9.026, 23.507], [1.679, 5.031, 19.24], [10.162, 0.278, 22.405], [6.346, 3.776, 23.932], [3.496, 5.527, 21.924], [7.496, 2.029, 23.502], [3.536, 7.277, 23.879], [4.912, 0.278, 22.408], [6.349, 0.28, 23.932], [1.096, 3.776, 23.938], [3.572, 5.675, 19.763], [7.494, 5.526, 23.509], [4.115, 9.07, 17.775], [5.634, 3.829, 18.076], [1.099, 0.279, 23.932], [1.096, 7.28, 23.942], [6.346, 7.278, 23.934], [2.287, 10.469, 19.569], [4.713, 0.275, 20.283], [1.683, 0.421, 16.654], [4.908, 3.777, 22.407], [8.748, 9.024, 21.924], [4.174, 2.158, 17.953], [4.785, 7.269, 20.327], [0.774, 2.03, 22.119], [4.909, 7.276, 22.408], [4.852, 3.675, 13.402], [2.48, 8.878, 16.699], [10.016, 7.316, 20.171], [1.711, 2.24, 18.799], [3.503, 5.954, 13.49], [1.146, 3.539, 16.555], [9.753, 9.222, 15.326], [4.727, 9.913, 13.786], [2.312, 8.072, 12.006], [6.357, 0.174, 17.355], [4.73, 9.593, 10.367], [8.563, 4.443, 15.748], [9.108, 9.847, 18.064], [6.3, 1.71, 14.313], [2.248, 6.581, 14.882], [0.831, 8.841, 17.912], [0.846, 2.434, 13.337]]}, "structure_after_r2SCAN": {"cell_angstrom": [10.5, 10.5, 29.0], "elements": "Si Si O O Si O O Si O Si Si Si O O O O Si Si O O O O Si O O O O O Si O Si O O O O O Si O Si O Si O O O O O O O O O Si O Si Si Si Si O Si O O O O O Si Si O O O O O O Si O Hf O Hf O O O O O O O O O Hf O Hf Hf O O O O O O Hf Hf O Hf Hf O O O O O O Hf Hf O Hf Hf Hf O O Hf O Hf O O Hf O Hf O O Hf Hf O Hf O O O O O O Hf O O O O Hf O Hf O O O O Rb Rb Rb Rb Mg Rb O O Mg O Rb", "tags": "0110000100011010001011010101101001010110101110000001011100011110110101012221211111212112122112121111211222211121222122222222121122211122112211111111111111111", "positions_angstrom": [[4.136, 7.156, 6.258], [7.75, 10.286, 11.931], [9.352, 1.666, 14.625], [8.192, 3.64, 8.576], [0.783, 10.255, 5.91], [3.46, 0.611, 8.942], [5.888, 6.121, 8.476], [4.729, 4.939, 12.717], [10.328, 5.417, 7.854], [1.398, 2.364, 6.403], [1.23, 7.497, 5.829], [7.573, 5.59, 11.976], [10.196, 7.42, 11.975], [1.045, 3.868, 5.979], [2.006, 4.141, 9.844], [9.166, 0.664, 8.775], [3.33, 0.616, 7.334], [4.938, 7.411, 8.873], [6.163, 5.756, 12.7], [4.761, 0.127, 6.795], [8.161, 1.369, 12.149], [8.836, 5.469, 13.038], [5.347, 4.935, 7.454], [3.302, 10.425, 11.407], [4.253, 4.158, 8.363], [6.3, 10.055, 11.402], [7.31, 9.97, 7.011], [4.349, 4.75, 11.095], [9.098, 7.866, 10.838], [4.71, 5.647, 6.138], [8.817, 3.842, 10.034], [0.608, 2.029, 7.784], [0.932, 1.259, 5.274], [1.18, 0.943, 10.124], [3.703, 7.352, 7.816], [7.635, 4.23, 11.061], [5.804, 9.42, 7.079], [3.558, 2.415, 10.561], [10.348, 6.114, 12.973], [8.168, 1.87, 6.629], [10.468, 1.538, 9.222], [9.794, 10.191, 6.506], [7.916, 10.0, 13.588], [8.846, 9.428, 11.087], [0.941, 5.128, 12.163], [0.265, 6.257, 5.385], [1.03, 7.616, 7.458], [5.348, 8.243, 6.011], [2.071, 10.156, 6.928], [5.714, 8.797, 8.583], [7.937, 3.423, 7.002], [9.84, 2.611, 10.255], [8.584, 0.428, 7.253], [2.798, 0.994, 10.368], [3.638, 3.906, 9.919], [0.972, 5.139, 10.547], [6.418, 3.913, 6.826], [10.377, 4.962, 6.292], [2.784, 7.264, 5.401], [4.454, 7.655, 10.348], [1.336, 6.546, 9.82], [9.878, 5.058, 10.214], [0.493, 6.405, 14.37], [0.256, 6.779, 8.623], [5.496, 2.73, 14.784], [7.8, 6.934, 11.086], [2.973, 2.084, 6.705], [9.587, 7.679, 9.292], [0.846, 8.879, 5.058], [2.886, 8.368, 14.819], [8.918, 4.305, 6.048], [8.109, 1.187, 13.815], [3.968, 0.063, 23.908], [10.588, 7.061, 22.444], [6.454, 1.812, 22.144], [8.886, 5.574, 19.746], [6.452, 5.31, 22.152], [7.914, 7.263, 19.534], [7.257, 2.2, 18.885], [4.899, 3.509, 20.194], [4.761, 5.164, 18.086], [4.105, 1.948, 15.137], [1.203, 8.809, 22.152], [7.603, 4.74, 18.549], [1.2, 5.312, 22.158], [1.27, 6.692, 18.607], [10.121, 1.781, 18.254], [2.675, 1.812, 23.536], [2.956, 1.986, 16.801], [9.217, 3.56, 23.913], [9.177, 1.816, 21.949], [6.082, 3.526, 16.052], [10.475, 0.06, 20.35], [3.93, 1.818, 21.952], [7.826, -0.079, 20.153], [10.588, 3.561, 22.441], [3.89, 1.546, 19.864], [10.234, 5.345, 18.142], [0.731, 3.53, 18.49], [8.806, 1.618, 19.853], [6.453, 8.81, 22.149], [2.812, 7.243, 19.725], [10.018, 3.569, 20.22], [3.929, 8.809, 21.956], [3.966, 3.561, 23.911], [9.175, 5.31, 21.956], [2.674, 5.31, 23.541], [4.176, 8.776, 19.796], [2.333, 6.67, 16.849], [8.959, 8.88, 19.84], [2.674, 8.81, 23.54], [0.875, 0.081, 18.566], [9.217, 0.064, 23.903], [9.215, 7.061, 23.914], [7.923, 8.809, 23.537], [2.101, 4.829, 19.255], [10.591, 0.061, 22.436], [6.775, 3.56, 23.962], [3.925, 5.31, 21.954], [7.925, 1.812, 23.533], [3.965, 7.06, 23.909], [5.341, 0.062, 22.438], [6.778, 0.063, 23.962], [1.525, 3.559, 23.968], [3.984, 5.475, 19.814], [7.923, 5.31, 23.539], [4.504, 8.848, 17.787], [6.025, 3.641, 18.134], [1.528, 0.062, 23.962], [1.525, 7.063, 23.972], [6.775, 7.062, 23.965], [2.716, 10.272, 19.601], [5.137, 0.058, 20.301], [2.113, 0.213, 16.678], [5.337, 3.561, 22.437], [9.177, 8.807, 21.954], [4.603, 1.945, 17.978], [5.204, 7.067, 20.353], [1.203, 1.813, 22.149], [5.338, 7.059, 22.438], [5.165, 3.525, 13.4], [2.862, 8.654, 16.728], [10.43, 7.1, 20.207], [2.145, 2.047, 18.829], [3.572, 5.655, 13.517], [1.543, 3.326, 16.57], [10.074, 9.167, 15.362], [4.895, 9.923, 13.836], [2.457, 7.94, 12.107], [6.772, -0.054, 17.413], [4.815, 9.566, 10.442], [8.885, 4.263, 15.862], [9.533, 9.641, 18.092], [6.633, 1.614, 14.388], [2.425, 6.4, 14.914], [1.252, 8.635, 17.96], [1.253, 2.55, 13.644]]}, "run_times": ["melt and quench of 2 cells with the learned potential PET-MAD, 64 runs (157 atoms): 2,213 to 6,063 s each on 4 vCPUs (AMD EPYC, Intel Xeon).", "r²SCAN relaxation, 122 runs (157 atoms): 121 to 1,077 s each on 16 vCPUs (AMD EPYC, Intel Xeon).", "HSE06 single point, 4 runs (157 atoms): 434 to 821 s each on 16 vCPUs (AMD EPYC, Intel Xeon)."]}